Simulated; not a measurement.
{"formula": "Ba2MgPt3Sb4", "space_group": "P-4m2", "property": "Bader charges", "method": {"name": "r²SCAN+rVV10, with Bader's analysis of the density", "program": "our DFT code", "known_error": "In our tests on over 100 crystals, our DFT code's and VASP's mean charges of an element differed by 0.01 e in the median, and by about 0.3 e at most, in perchlorates, where our DFT code's match a calculation with all the electrons."}, "notes": ["Sites are numbered by element in the order of the structure's list, and are given only where an element's atoms differ by 0.05 e or more.", "A Bader charge is not an oxidation state: in a salt it's usually smaller, and in an alloy it also counts how the atoms share the space.", "Our own script averages the atoms' charges, and gives any maximum of the density on a bond between two like atoms of a non-metal or metalloid to those atoms.", "Electrons between the atoms, as in an electride, count as an atom's unless the density has a maximum there.", "The values leave out spin–orbit coupling."], "values": {"mean_charges_e": {"Ba": 1.29, "Mg": 1.56, "Pt": -1.11, "Sb": -0.2}, "charges_of_unlike_sites_e": {"Sb1": 0.36, "Sb2": 0.35, "Sb3": -0.75}, "mean_basin_volumes_Å3": {"Ba": 25.8, "Mg": 6.9, "Pt": 26.5, "Sb": 27.4}}, "structure": {"cell": {"a": 4.725, "c": 11.087}, "sites": [["Ba", "2g", 0, 0.5, 0.2549], ["Mg", "1a", 0, 0, 0], ["Pt", "1b", 0.5, 0.5, 0], ["Pt", "2g", 0, 0.5, 0.6166], ["Sb", "1c", 0.5, 0.5, 0.5], ["Sb", "1d", 0, 0, 0.5], ["Sb", "2g", 0, 0.5, 0.8611]], "relaxed_in": "r²SCAN+rVV10", "starting_structure": "a calculated one from the Alexandria database"}, "ground_state": {"method": "r²SCAN+rVV10", "program": "our DFT code", "energy_above_hull_meV_per_atom": 32, "magnetic_order": "none"}, "run_times": {"this_property": ["Our DFT code, r²SCAN+rVV10 single point with Bader charges (10 atoms, 384 k-points): 42 s on 4 vCPUs (Intel Xeon)."]}}